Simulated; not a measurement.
{"formula": "BiInMoO6", "space_group": "P-31c", "property": "effective masses", "method": {"name": "r²SCAN without spin–orbit coupling or phonons, as the bare bands' conductivity masses, averaged over each edge's carriers at 300 K", "program": "The DFT code and BoltzTraP2 26.3.1", "known_error": "In our tests against HSE06 with spin–orbit coupling, r²SCAN's mean masses were 8% off for the electrons of 12 semiconductors and 13% off for the holes of nine, which were mostly too light."}, "notes": ["A carrier's mass is the harmonic mean over directions.", "The distance to the next band is the least at one k-point, among the states within 0.1 eV of the edge.", "Spin–orbit coupling on its heavy atoms can change the masses markedly."], "values": {"electron_mass_mₑ": 0.63, "electron_masses_by_direction_mₑ": {"in the ab plane": 0.57, "along c": 0.79}, "electron_density_of_states_mass_mₑ": 1.4, "effective_density_of_conduction_states_at_300_K_per_cm3": 4.1e+19, "conduction_bottom_at": "M", "distance_to_the_next_conduction_band_eV": 0.6, "hole_mass_mₑ": 0.56, "hole_density_of_states_mass_mₑ": 0.54, "effective_density_of_valence_states_at_300_K_per_cm3": 1e+19, "valence_top_at": "Γ", "distance_to_the_next_valence_band_eV": 1.13}, "structure": {"cell": {"a": 5.397, "c": 9.667}, "sites": [["Bi", "2b", 0, 0, 0], ["In", "2c", "1/3", "2/3", 0.25], ["Mo", "2d", "2/3", "1/3", 0.25], ["O", "12i", 0.0316, 0.3798, 0.6376]], "relaxed_in": "r²SCAN", "starting_structure": "a calculated one from the Alexandria database"}, "ground_state": {"method": "r²SCAN", "program": "dft", "energy_above_hull_meV_per_atom": 134, "magnetic_order": "none"}, "notes_on_the_results": {"notes": ["The remaining notes are on the crystal's structure and ground state.", "At its size, the gap in r²SCAN is typically 20 to 40% too narrow, by our tests, and can be under half the real one."]}, "run_times": {"this_property": ["r²SCAN single point with band energies (18 atoms, 48 k-points, bands at 40 k-points): 17 s on 4 vCPUs (AMD EPYC).", "r²SCAN single point with band energies, 4 runs (18 atoms, 48 k-points): from 12 s (bands at 138 k-points) to 29 s (bands at 320 k-points) on 16 vCPUs (AMD EPYC), summing to 74 s.", "BoltzTraP2, band interpolation and Boltzmann transport (18 atoms, 3 bands, 298 irreducible k-points): 7 s on 4 vCPUs (AMD EPYC).", "Together these used 21 vCPU-minutes."]}}